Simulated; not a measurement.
{"formula": "GeSb4Te6S", "space_group": "P-3m1", "property": "lattice thermal conductivity", "of": {"temperature_K": 600}, "method": {"name": "the phonons' Boltzmann equation with three-phonon, four-phonon and isotope scattering, and wave-like tunnelling between branches, on forces from r²SCAN+rVV10", "program": "The DFT code, phono3py 4.13 and FourPhonon 1.3, with our own scripts for the force constants", "known_error": "In our tests near 300 K, some in PBEsol, crystals that were too anharmonic for this method or had imaginary modes came out at 0.3 to 4 times the measured value."}, "notes": ["Te and S are ordered here on sites with like surroundings, over which a real sample may mix them at random. The conductivity is the ordered model's. Scattering by disorder is left out, so the disordered alloy's may be several times lower, above all where it mixes unlike masses.", "An element's sites are numbered in the order in which the structure lists them.", "Wavevectors q are in the reciprocal axes of the conventional cell.", "The values leave out spin–orbit coupling.", "The remaining notes are on the crystal's structure and ground state.", "Without spin–orbit coupling, a narrow gap in r²SCAN+rVV10 of a compound of Sb, Te, Hg or Tl can be too wide as well as too narrow.", "With spin–orbit coupling a gap in r²SCAN+rVV10 is usually too narrow, so it needn't be nearer the real one than the gap without."], "caution": "Some of these results are doubtful; see the notes after them.", "values": {"conductivity_W_per_m_K": null}, "structure": {"cell": {"a": 4.217, "c": 23.745}, "sites": [["Ge", "1a", 0, 0, 0], ["Sb", "2d", "1/3", "2/3", 0.1566], ["Sb", "2d", "1/3", "2/3", 0.4313], ["Te", "2c", 0, 0, 0.229], ["Te", "2d", "1/3", "2/3", 0.6412], ["Te", "2d", "1/3", "2/3", 0.9288], ["S", "1b", 0, 0, 0.5]], "relaxed_in": "r²SCAN+rVV10", "starting_structure": "a calculated one, made by putting other elements into a structure from the Materials Project or the Crystallography Open Database and relaxing it with the learned potential PET-OMat"}, "ground_state": {"method": "r²SCAN+rVV10", "program": "dft", "energy_above_hull_meV_per_atom": 18, "magnetic_order": "none"}, "notes_on_the_results": {"notes": ["The conductivity isn't settled, since at 600 K the calculated widths of its phonons are on average 22.9% of their frequencies, counting none as over 100%, and we trust this perturbation theory only up to 8%. Without four-phonon scattering, whose calculated rates are unsure once they are so high, the mean width would be 12.2%. The fitted force constants give no imaginary phonon.", "Much of the heat would pass by tunnelling between modes, which this method overestimates in a crystal of weakly bound layers, chains or molecules. The solution itself came to 0.57 W/(m K), as a mean over directions. That and the figures below may be far off, and count as no values. In our tests, crystals that were too anharmonic mostly came out at 0.4 to 0.9 times their measured conductivities, but CuI at 4 times. The force constants were fitted to the forces in 90 randomly displaced supercells, with Born charges found by perturbation theory with r²SCAN.", "By direction, the solution came to 0.69 W/(m K) in the plane of a and b, and 0.32 along c. The lowest isn't settled, since much of it is tunnelling between modes, which this method overestimates across weakly bound layers or chains.", "The heat capacity is 1.35 MJ/(m³ K). In displacements as large as classical thermal motion's, the cubic forces are 29% of the harmonic ones. The strongest bonds set that figure, which says little of a loosely held atom. Over all the modes, most of which carry little heat, the phonons' widths are on average 22.9% of their frequencies, and would be 12.2% without four-phonon scattering. Four-phonon collisions make 24% of the scattering of those that carry the heat.", "Half of the heat is carried by phonons below 30 cm⁻¹, and nine tenths below 122, in a spectrum that reaches 226. Half is carried by free paths of over 4.3 nm, in modes that hold 1.3% of the heat capacity. Half is carried by phonons that are faster than 1.5 km/s, and half by those that live longer than 2.6 ps. These medians follow whichever modes still carry the heat, so more scattering can raise them.", "By frequency, in steps of 20 cm⁻¹ from zero, the shares of the heat are 25, 36, 13, 5, 5, 5 and 5%, with 5% above 140. By branch, counted from the lowest at each wavevector, the first 6 carry 20, 12, 8, 7, 11 and 7%, and the other 30 together 35%.", "These are the 8 modes with the largest shares of the heat on this mesh of 675 wavevectors, each with its number of equivalent wavevectors, its frequency, speed and lifetime, and their joint share: branch 1 at q = (1/15, 0, 0), ×6, 11 cm⁻¹, 2.0 km/s, 13 ps, 4.4%; branch 5 at q = (0, 1/15, 1/3), ×6, 22 cm⁻¹, 2.7 km/s, 6.7 ps, 3.4%; branch 1 at q = (1/15, 0, 1/3), ×6, 11 cm⁻¹, 1.3 km/s, 26 ps, 3.0%; branch 2 at q = (1/15, 0, 0), ×6, 12 cm⁻¹, 1.8 km/s, 10 ps, 2.9%; branch 5 at q = (1/15, 0, 0), ×6, 22 cm⁻¹, 2.1 km/s, 6.3 ps, 2.4%; branch 5 at q = (1/15, 0, 1/3), ×6, 25 cm⁻¹, 2.6 km/s, 4.7 ps, 2.2%; branch 1 at q = (0, 1/15, 1/3), ×6, 14 cm⁻¹, 1.8 km/s, 9.1 ps, 2.0%; branch 3 at q = (0, 0, 1/3), ×2, 11 cm⁻¹, 2.2 km/s, 17 ps, 2.0%. The modes nearest Γ also stand for the longer waves that the mesh misses, so their shares, and those of the lowest frequencies, depend on the mesh. The four-phonon rates are sampled at random, so the lifetime and share of a mode that is scattered mostly that way can be far off.", "It would be 19% higher without four-phonon scattering, the same with one isotope of each element, and the same by relaxation times, which treat every collision as resisting the flow. Tunnelling between modes gives 59% of it, or 0.33 W/(m K), which is left out of the shares of the heat above. Our own correction for the longest sound waves, which phono3py's mesh samples poorly, gives 4% of the conductivity. In grains of 100 nm, whose walls scatter every phonon, it is 0.55 W/(m K), or 96% as much. That includes 0.33 W/(m K) of tunnelling, which was calculated again with the walls' scattering added to the modes' widths. Of the heat in those grains, tunnelling aside, half is carried below 32 cm⁻¹ and nine tenths below 122, and the lowest three branches carry 38%. Tunnelling isn't calculated again for the mean values without four-phonon scattering and with one isotope of each element, but is held at 0.33 W/(m K).", "By the fitted force constants, the lowest optical mode at Γ is 14 cm⁻¹, moving the atoms mostly perpendicular to c, with 49% of its kinetic energy on Sb (34% on Sb2 and 16% on Sb1) and 42% on Te (24% on Te2); and the lowest mode of the waves that double the cell, at A, is 10 cm⁻¹, moving the atoms mostly perpendicular to c, with 54% of its kinetic energy on Te (28% on Te3 and 26% on Te1), 34% on Sb (34% on Sb1) and 12% on Ge. Under 40 cm⁻¹ the fit can be off by tens of cm⁻¹, and can hide a weak instability. A mode can be low because its atoms are heavy, so these shares needn't show which atom is held most loosely.", "At 600 K its phonons are strongly damped. Heat then also shifts their frequencies, which is left out, and can change the value by a third or more.", "A separate calculation of its harmonic spectrum, by frozen waves, found no imaginary mode at its own wavevectors."]}, "run_times": {"this_property": ["Drawing of randomly displaced supercells: 1 s on 4 vCPUs (AMD EPYC).", "r²SCAN+rVV10 single point, 94 runs: from 12 s (36 atoms, 9 k-points) to 50 s (60 atoms, 12 k-points) on 16 vCPUs, summing to 45 min.", "r²SCAN DFPT permittivity and Born charges with their ground state (12 atoms, 144 k-points, 441-point k-mesh for the density and further k-points of its own for the field's response): 97 s on 16 vCPUs (AMD EPYC).", "phono3py and FourPhonon, phonon Boltzmann transport with three-phonon scattering and randomly sampled four-phonon processes, after a fit of force constants to given forces (12 atoms, 675 three-phonon q-points): 5.3 min on 16 vCPUs (AMD EPYC).", "Together these used 14 vCPU-hours."]}}